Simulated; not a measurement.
{"defect": "Ge in place of Ga", "place": "0.2 Å into the amorphous InGaZnO₄ from interface 2, amorphous InGaZnO₄ over amorphous Al₂O₃", "stack": "amorphous Al₂O₃ on amorphous InGaZnO₄", "series": ["an impurity on one Ga site of amorphous InGaZnO₄ (at atom Ga9) in a stack of amorphous Al₂O₃ on amorphous InGaZnO₄, by its element"], "model": "The clean cell has 270 atoms and is 11.0 × 11.0 Å in the plane. It repeats 14 Å of amorphous InGaZnO₄ and 11 Å of amorphous Al₂O₃, with no vacuum. The periodic stack has 14 Å of amorphous InGaZnO₄ and 11 Å of amorphous Al₂O₃, with two abrupt interfaces and no hydrogen. Both glasses were melted and quenched together, with walls to keep their cations from mixing, on the learned potential NEP89, and then annealed on the learned potential PET-MAD, while a restraint kept the layers from polarising along the normal. This one was chosen from 8 that r²SCAN relaxed, by their energies, gaps, built-in fields and odd coordinations. r²SCAN aged it by keeping whichever of 630 local disturbances lowered it, and relaxed its atoms and its period at a fixed area. The disorder of so small a cell leaves a built-in field of about 0.4 V/nm in the amorphous InGaZnO₄, in r²SCAN. It is one model of many possible local structures.", "method": "Plane-wave PAW DFT in our DFT code, with waves that fade out about a cutoff of 510 eV and end at 561, the one k-point (¼, ¼, ¼) and 0.01 eV of Gaussian smearing. The meta-GGA r²SCAN and the screened hybrid HSE06 each relaxed all the atoms, at a fixed lattice. The learned potential PET-MAD, which knows no charge, relaxed 42 starts near this site and proposed 10 forms. Rough neutral single points, and then the relaxed states' orbitals, suggested which charges could be stable with the Fermi level between about -0.1 and 4.2 eV on HSE06's scale below. No charge past ±4 was tried, nor past ±2 in a cell that differs from the clean one only by an O atom or an added H. r²SCAN relaxed the likeliest forms, and some that were built by rule, with the charge +1 or 0. In each charge that it held, it also relaxed any new form among the lowest two that another learned potential found from those forms and 32 or more distortions. That search had two rounds, whose starts and forms are counted together, repeats included. The second had more and other distortions, and handed up to twice as many forms to r²SCAN. HSE06 relaxed the lowest of them and further starts, with the charge +1 or 0. Each charge's lowest state was then solved again, in every functional, with a free spin and a search for lower electronic states. A charge counts only if it stays at the defect. Its periodic images are removed by this study's own solution of Komsa and Pasquarello's model, with a Gaussian charge and a fitted dipole between layers of calculated permittivity, lined up at the far atoms. As a check, HSE06 relaxed each state again in a cell of twice the area, without that search. A layer's band edges are calculated apart, in the same functional on a k-mesh, and lined up by the potential at its inner atoms. They are the bulk material's, and lack a thin layer's confinement, though a monolayer's are those of the lone sheet. A crystal's have r²SCAN's shift from spin–orbit coupling, which nothing else has, and a glass's lie in the tails of its bands. No energy has vibrations or temperature.", "known_errors": "Against 10 measured levels of dangling bonds at Si and SiC under SiO₂, HSE06 was 0.58 eV off on average (28% of the gap). That failed our check, as it did no better between like cases than predicting no change. On Si its +1/0 levels were on average 0.31 eV too low (28%), and its 0/−1 levels 0.13 eV too high (12%). On SiC those of a C adatom over a second-layer C, which may not be the measured centre, were 2.01 eV too high (62%). Against 46 measured levels of main-group defects in bulk crystals, placed in the middle of such stacks' channels, HSE06 gave a value for 43, and was 0.13 eV off on average (7% of the gap). That missed our marks, but beat predicting no change between like cases. Against 24 measured levels of transition metals placed likewise, HSE06 was 0.18 eV off on average (13% of the gap). That passed our check. Against 9 measured levels in insulators, which are less surely assigned, HSE06 gave a value for 7, and was 0.54 eV off on average (8% of the insulator's calculated gap), mostly too low. That missed our marks, but beat predicting no change between like cases. Against 36 measured valence offsets at insulators, HSE06 was 0.73 eV off on average (36% of their size), mostly too low. That missed our marks, but beat predicting no change between like cases. HSE06's isotropic hyperfine couplings were a median of 22% from 9 measured ones. That missed our marks, but beat predicting no change between like cases. This stack's HSE06 barrier for holes from amorphous InGaZnO₄ into amorphous Al₂O₃, as a mean over its interfaces, is 1.21 eV (127%) under one laboratory's measurement, and has the opposite sign, so which side's band edge is the higher is probably wrong here. A 4×4 k-mesh moved r²SCAN's formation energies of seven defects by up to 0.03 eV (about 1%) in a stack on Si that is 12 Å wide, and a Si vacancy's by 0.18 eV (about 5%) in one of 11 Å. The search for forms had one round unless the method says two, and it can miss a lower one, above all in a glass. After one round, a harder search put some charge over 0.1 eV lower in r²SCAN in 18 of 70 random defects, by 0.55 eV on average (19% of those formation energies) and up to 1.3. After two, a third round did so in 8 of 50 others, by 0.47 eV on average (23% of those formation energies) and up to 1.0. A state with fewer than two unpaired electrons had our DFT code's light search for lower electronic states, and its standard one lowered none of 180 such states. In 139 defects, VASP's r²SCAN levels on the same structures differed by 0.02 eV on average (0.8% of the first layer's HSE06 gap).", "notes": ["None of the other charges that were tried gave HSE06 a deep level in that range. This cell can't show a shallow level.", "In HSE06 the valence band of amorphous Al₂O₃ reaches into the gap of amorphous InGaZnO₄, to 0.13 eV, so a level or a Fermi level under that lies in that band."], "conventions": "Edges, levels and orbitals count from each functional's own valence edge of amorphous InGaZnO₄, where that layer comes nearest to the defect. A formation energy has the Fermi level there, and exchanges atoms with Ge and α-Ga. A solid element has its r²SCAN structure, a dense k-mesh, and no spin unless it's Cr, Mn, Fe, Co or Ni. A hybrid's energy for a metal is a doubtful zero, as the program often warned there of an unstable state, and its search lowered Co and Ni by 0.1 to 0.3 eV an atom. Atoms keep their numbers in the clean stack. The near atoms' places count from the defect's centre, with z across the layers. Each is at its periodic image nearest that, so a bond may cross the cell's edge. An IAO charge is an atom's charge in our DFT code's intrinsic atomic orbitals.", "the_site_in_the_clean_stack_in_HSE06": {"atoms": [{"atom": "Ga9", "bonds_angstrom": ["O 1.860", "O 1.880", "O 2.010", "O 2.024", "O 2.110"], "iao_charge": 1.07}]}, "band_edges_eV": {"HSE06": {"amorphous InGaZnO₄": {"valence": 0.0, "conduction": 2.62}, "amorphous Al₂O₃": {"valence": 0.13, "conduction": 5.57}}, "HISS": {"amorphous InGaZnO₄": {"valence": 0.0, "conduction": 3.55}, "amorphous Al₂O₃": {"valence": 0.06, "conduction": 6.57}}, "TASK": {"amorphous InGaZnO₄": {"valence": 0.0, "conduction": 2.47}, "amorphous Al₂O₃": {"valence": 0.02, "conduction": 6.14}}, "r²SCAN": {"amorphous InGaZnO₄": {"valence": 0.0, "conduction": 1.51}, "amorphous Al₂O₃": {"valence": 0.1, "conduction": 4.47}}}, "lowest held charges as the Fermi level rises through the gap of amorphous InGaZnO₄": {"HSE06": ["+1"], "HISS": ["+1"], "TASK": ["+1"], "r²SCAN": ["+1"]}, "charge_states": [{"charge": "+1", "formation_energy_eV": {"HSE06": -1.8, "HISS": -2.27, "r²SCAN": -0.85}, "in_HSE06": {"net_spin_moment_mu_B": 0, "atoms": [{"atom": "Ge271", "bonds_angstrom": {"O128": 1.79, "O97": 1.797, "O93": 1.837, "O89": 1.918, "O92": 1.958}, "iao_charge": 1.56}, {"atom": "In22", "bonds_angstrom": {"O231": 2.064, "O203": 2.076, "O131": 2.132, "O64": 2.153, "O77": 2.236}, "iao_charge": 1.24, "iao_charge_in_the_clean_stack": 1.23}, {"atom": "O65", "bonds_angstrom": {"Ga19": 1.826, "Zn46": 1.871, "In35": 2.244}, "bond_angles_degrees": [105.5, 124.3, 128.4], "iao_charge": -1.0, "iao_charge_in_the_clean_stack": -0.95}, {"atom": "In37", "bonds_angstrom": {"O203": 2.065, "O261": 2.1, "O242": 2.118, "O68": 2.197, "O218": 2.413}, "iao_charge": 1.2, "iao_charge_in_the_clean_stack": 1.18}, {"atom": "O100", "bonds_angstrom": {"Ga15": 1.811, "Zn45": 2.026, "Zn57": 2.03}, "bond_angles_degrees": [101.3, 104.8, 139.6], "iao_charge": -1.07, "iao_charge_in_the_clean_stack": -1.0}, {"atom": "In39", "bonds_angstrom": {"O102": 2.063, "O70": 2.098, "O218": 2.106, "O261": 2.208, "O117": 2.229}, "iao_charge": 1.24, "iao_charge_in_the_clean_stack": 1.25}, {"atom": "O72", "bonds_angstrom": {"Ga1": 1.845, "Ga2": 1.888, "In21": 2.4}, "bond_angles_degrees": [110.8, 115.5, 116.2], "iao_charge": -0.8, "iao_charge_in_the_clean_stack": -0.8}, {"atom": "Zn46", "bonds_angstrom": {"O114": 1.864, "O65": 1.871, "O136": 2.071}, "bond_angles_degrees": [87.0, 120.5, 140.8], "iao_charge": 1.52, "iao_charge_in_the_clean_stack": 1.54}], "new_bonds_angstrom": {"In37–O218": 2.41, "In39–O117": 2.23, "O89–Ge271": 1.92, "O92–Ge271": 1.96, "O93–Ge271": 1.84, "O97–Ge271": 1.8, "O128–Ge271": 1.79, "Al165–O269": 2.1, "Al187–O249": 1.92}, "broken_bonds_angstrom": {"In22–O65": 3.14, "In37–O100": 3.05, "In39–O72": 3.24, "Zn46–O92": 2.88, "O97–Al187": 2.73, "Al162–O269": 2.5}, "largest_move_of_a_host_atom_angstrom": {"within 5 Å": 0.57, "beyond": 0.75}, "included_correction_for_periodic_images_eV": 0.01, "near_atoms_angstrom": {"Ge271": [0.0, 0.0, 0.0], "O128": [0.68, -1.01, 1.31], "O97": [0.99, 0.1, -1.5], "O93": [0.6, 1.53, 0.83], "O89": [-1.57, 0.88, -0.67], "O92": [-0.79, -1.62, -0.76], "O96": [-2.49, -0.56, 0.99], "Al143": [-2.6, -1.16, -0.79], "Al170": [2.78, 0.1, -1.47], "Zn51": [2.64, -0.95, 1.43], "Ga5": [-2.63, 1.54, 0.93], "Al187": [0.13, -2.43, -2.06], "Al160": [-1.65, 1.96, -2.13], "Zn48": [0.11, 1.99, 2.71], "O252": [3.18, -1.28, -0.49], "Zn45": [0.48, -0.95, 3.29], "Al165": [0.76, 0.4, -3.41], "Ga19": [-2.54, -1.69, 2.37], "O131": [-1.16, -1.9, 3.56], "O136": [-3.07, -2.99, -0.63], "Zn46": [-1.75, -3.95, 0.65], "O65": [-2.9, -3.45, 2.04], "O77": [0.49, -4.35, 2.44], "Ga15": [2.05, -3.53, 2.94], "O100": [1.73, -2.26, 4.19], "O114": [-0.75, -5.4, 0.05], "In22": [-0.71, -3.86, 4.26], "Zn57": [2.75, -1.04, 5.45], "O64": [-1.66, -2.85, 5.9], "O231": [-2.18, -5.31, 4.16], "In35": [-4.04, -4.9, 3.32], "O242": [1.4, -1.3, 6.96], "O203": [0.6, -4.61, 5.69], "In21": [0.44, 4.45, 6.51], "In37": [1.62, -3.41, 7.02], "O68": [3.66, -4.12, 6.61], "O261": [0.04, -3.4, 8.4], "O218": [2.55, -2.78, 9.15], "O72": [1.87, 5.15, 8.3], "Ga1": [3.61, 5.37, 7.7], "O70": [-0.39, -1.96, 10.54], "Ga2": [1.67, 4.22, 9.93], "In39": [1.01, -3.51, 10.38], "O102": [1.42, -5.38, 11.16], "O117": [1.76, -2.73, 12.32]}}, "change of HSE06's formation energy in a cell of twice the area, eV": 0.07, "higher_forms_without_the_electronic_search": {"r²SCAN": [{"eV_higher": 0.1, "net_spin_moment_mu_B": 0, "new_bonds_angstrom": {"O89–Ge271": 1.93, "O92–Ge271": 1.99, "O93–Ge271": 1.84, "O97–Ge271": 1.8, "O128–Ge271": 1.8, "Al146–O213": 2.22, "Al165–O269": 2.06, "Al187–O249": 1.92}, "broken_bonds_angstrom": {"Zn46–O92": 2.7, "O97–Al187": 2.75, "Al162–O269": 2.56}}, {"eV_higher": 0.19, "net_spin_moment_mu_B": 0, "new_bonds_angstrom": {"Ga5–O93": 1.98, "In37–O218": 2.39, "In39–O117": 2.23, "O89–Ge271": 1.93, "O92–Ge271": 1.98, "O93–Ge271": 1.82, "O97–Ge271": 1.82, "O128–Ge271": 1.8, "Al146–O213": 2.2, "Al165–O269": 2.02, "Al187–O249": 1.9}, "broken_bonds_angstrom": {"Ga5–O89": 2.47, "In22–O65": 3.0, "In26–O93": 3.47, "In37–O100": 3.04, "In39–O72": 3.21, "O97–Al187": 2.93, "Al162–O269": 2.62}}, {"eV_higher": 0.49, "net_spin_moment_mu_B": 0, "new_bonds_angstrom": {"Ga19–O128": 2.1, "In37–O218": 2.38, "In39–O117": 2.22, "Zn51–O116": 2.17, "O89–Ge271": 1.88, "O92–Ge271": 2.02, "O93–Ge271": 1.83, "O97–Ge271": 1.8, "O128–Ge271": 1.79, "Al146–O213": 2.19, "Al165–O269": 2.05, "Al187–O249": 1.91}, "broken_bonds_angstrom": {"In22–O65": 2.88, "In37–O100": 3.08, "In39–O72": 3.22, "Zn46–O92": 2.74, "Zn51–O128": 3.52, "O97–Al187": 2.78, "Al162–O269": 2.68}}]}}], "charges_tried_and_not_held": {"HSE06": {"0": "an electron lay in the stack's own empty states, wholly or in part"}, "r²SCAN": {"0": "an electron lay in the stack's own empty states, wholly or in part"}}, "agreement_of_the_functionals": {"formation_energies_of_one_sign": "1 of 1"}, "run_times": ["r²SCAN relaxation in our DFT code, 8 runs (270 atoms): 71 to 733 s each on 16 vCPUs (AMD EPYC, Intel Xeon).", "search of the defect's forms with the learned potential PET-MAD, 2 runs (270 atoms): 273 to 382 s each on 16 vCPUs (AMD EPYC).", "r²SCAN single point with a search for lower states in our DFT code (270 atoms): 135 s on 16 vCPUs (AMD EPYC).", "r²SCAN rough single points on the proposed forms in our DFT code, 3 runs (270 atoms): 41 to 171 s each on 16 vCPUs (AMD EPYC, AMD EPYC 9755).", "relaxations with a learned potential, and not DFT, 2 runs (270 atoms): 5 to 15 s each on one shared H100.", "r²SCAN relaxation in our DFT code, 4 runs (270 atoms): 13 to 26 s each on one H100.", "r²SCAN single point with a search for lower states in our DFT code (270 atoms): 16 s on one H100.", "HSE06 relaxation in our DFT code (270 atoms): 19 s on one H200.", "HSE06 single point with a search for lower states in our DFT code (270 atoms): 35 s on one H200.", "HSE06 relaxation in our DFT code, 3 runs (270 to 540 atoms): 17 to 52 s each on one H100.", "HSE06 single point with a search for lower states in our DFT code (270 atoms): 40 s on one H100.", "HISS single point with a search for lower states in our DFT code, 2 runs (270 atoms): 63 to 71 s each on one H100.", "TASK single point with a search for lower states in our DFT code (270 atoms): 13 s on one H100.", "TASK single point with a search for lower states in our DFT code (270 atoms): 129 s on 16 vCPUs (AMD EPYC).", "HSE06 relaxation in our DFT code (540 atoms): 555 s on 60 vCPUs (Intel Xeon)."]}